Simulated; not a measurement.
{"formula": "Nb2Ir2GaSb", "space_group": "I-42d", "property": "point defect", "of": {"defect": "As on Sb's site"}, "method": {"name": "DD-RSH-CAM supercell at one k-point, with the atoms held where r²SCAN left them after a search in PBEsol, and corrected for its size", "program": "VASP 6.6.1, with our DFT code for the band gap and the permittivities, and pydefect 0.10.1 for the correction"}, "notes": ["Charges from +2 to −2 were calculated, in a supercell of 60 atoms whose images lie 11.4 Å apart. There, at one mean-value k-point, away from Γ, VASP relaxed 15 defect structures with PBEsol, and then, with r²SCAN, the best at each charge that the defect held. A relaxation stops, often at its first step in the second functional, once it is predicted to gain under 4 meV more in the first or 8 meV in the second, and that gain is counted. One that runs out of steps may have up to 50 meV left. The size correction (after Kumagai and Oba) uses a static permittivity of 28, from our DFT code's perturbation theory with r²SCAN. That functional gives this crystal a direct gap of only 0.55 eV, so the permittivity is a rough one, from a coarse k-mesh that avoids the points of high symmetry.", "An electron that might trap itself beside it wasn't sought. Only the nearest neighbours are listed, so longer bonds may be left out.", "The remaining notes are on the crystal's structure and ground state.", "In an intermetallic compound, boride, carbide or silicide of a transition metal, the gap in r²SCAN can be too wide as well as too narrow."], "caution": "Some of these results are doubtful; see the notes after them.", "values": {"host_band_gap_eV": 0.68, "stable_charges": [0], "transition_levels": []}, "structure": {"cell": {"a": 6.107, "c": 12.198}, "sites": [["Nb", "8c", 0, 0, 0.2445], ["Ir", "8d", 0.2458, 0.25, 0.125], ["Ga", "4a", 0, 0, 0], ["Sb", "4b", 0, 0, 0.5]], "relaxed_in": "r²SCAN", "starting_structure": "a calculated one from the Open Quantum Materials Database"}, "ground_state": {"method": "r²SCAN", "program": "our DFT code", "energy_above_hull_meV_per_atom": 0, "magnetic_order": "none"}, "notes_on_the_results": {"notes": ["Those differ slightly, which adds to the error of any difference between the runs, and can by itself fail a check.", "VASP then ran DD-RSH-CAM on one of the defect's structures and on the perfect cell, with the atoms held. Those are the states that were stable in r²SCAN or might become so, and the hybrid hasn't tested any other charge. The valence-band top is the perfect cell's highest level, moved by r²SCAN's step from its k-point to the true top, and the gap of 0.7 eV is DD-RSH-CAM's by our DFT code. These values leave out spin–orbit coupling, which narrows the ground state's gap by 0.02 eV. DD-RSH-CAM's share of exact exchange falls from 100% at short range to 5% at long range, which is the inverse of the crystal's electronic permittivity, and is half way between at 0.3 Å. Where a band edge is made of d levels whose shell isn't full, DD-RSH-CAM's gap can be far too wide: by 1 to 3 eV in the monoxides from MnO to NiO (Liu et al., 2020, J. Phys.: Condens. Matter 32, 015502). In our tests it is 0.7 eV too wide in TiO₂, whose shell is empty, and in LiCoO₂, whose cobalt has no moment, it is 6.5 eV where HSE06 gives 4.2.", "The defect is neutral at every Fermi level, with no level found in the gap. No positive state was found to be stable in the gap. No negative state was found to be stable in the gap.", "Counting from the valence-band top, the study from r²SCAN's energies, in HSE06's gap of 1.0 eV, has no level in the gap.", "At a charge of 0, it has 4 Ir at 2.60 Å and 6 Nb at 3.02 to 3.09 Å, where Sb had 4 Ir at 2.66 Å and 6 Nb at 3.05 to 3.12 Å."], "on_the_method": {"known_error": "This sort of defect wasn't checked systematically, but donors' levels deeper than 0.1 eV were 0.4 eV from measured ones on average, and anion vacancies' 0.2 eV."}}, "run_times": {"this_property": ["Our DFT code, r²SCAN DFPT permittivity and Born charges with their ground state (12 atoms, 200 k-points, further k-points of its own for the field's response): 66 s on 16 vCPUs (AMD EPYC).", "Our DFT code, RPA@r²SCAN dielectric matrix at one q-point with its ground state (12 atoms, 4 k-points, 949 empty bands, 150 eV screening cutoff): 37 s on 16 vCPUs (Intel Xeon).", "Our DFT code, DD-RSH-CAM single point (12 atoms, 75 k-points): 1.7 min on 16 vCPUs (Intel Xeon).", "Our DFT code, DD-RSH-CAM's screened stand-in single point with band energies (12 atoms, 75 k-points, bands at 4 k-points): 3.5 min on 16 vCPUs (Intel Xeon).", "Our DFT code, r²SCAN single point (12 atoms, 36 k-points): 15 s on 4 vCPUs (Intel Xeon).", "Our DFT code, HSE06 single point with band energies (12 atoms, 75 k-points, bands at 4 k-points): 89 s on 16 vCPUs (AMD EPYC).", "Our DFT code, r²SCAN single point with band energies (12 atoms, 75 k-points, bands at 4 k-points): 15 s on 4 vCPUs (Intel Xeon).", "Our DFT code, r²SCAN DFPT permittivity and Born charges with their ground state (12 atoms, 32 k-points): 17 min on 4 vCPUs (Intel Xeon).", "Our DFT code, r²SCAN DFPT Γ-point phonons with their ground state (12 atoms, 32 k-points): 15 min on 16 vCPUs (Intel Xeon).", "pydefect, finite-size charge corrections, 12 runs: 2 s each on 4 vCPUs (AMD EPYC), summing to 24 s.", "Its runs, timed or not, include those on the perfect crystal, and the semilocal search for the defect's structures."]}}